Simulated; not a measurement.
{"formula": "C12H11N3", "space_group": "P2_1", "property": "band gap under pressure", "method": {"name": "r²SCAN+rVV10, from cells of slightly less and more volume with the shape and atoms relaxed, at 0 K", "program": "dft", "known_error": "In our tests of r²SCAN on nine mostly stiff crystals without moments, the gap's dE/d ln V was on average 1.0 eV from the measured one and its dE/dP 7 meV per GPa, though a soft crystal's error per GPa can be many times that."}, "notes": ["Its molecules, chains or layers are only weakly bound to one another, so the modulus, and any slope per GPa, is rough.", "The remaining notes are on the crystal's structure and ground state.", "In a crystal of molecules, the gap in r²SCAN+rVV10 was typically 35 to 45% narrower than by G₀W₀ in our tests."], "structure": {"cell": {"a": 9.625, "b": 5.086, "c": 11.063, "beta": 116.44}, "sites": [["C", "2a", 0.1234, -0.0104, 0.1821], ["C", "2a", 0.1392, 0.8561, 0.6857], ["C", "2a", 0.1445, 0.9634, 0.0662], ["C", "2a", 0.1479, 0.8967, 0.565], ["C", "2a", 0.2032, 0.1861, 0.2751], ["C", "2a", 0.2261, 0.6585, 0.7734], ["C", "2a", 0.2445, 0.1298, 0.0434], ["C", "2a", 0.2446, 0.7372, 0.533], ["C", "2a", 0.3042, 0.3534, 0.2543], ["C", "2a", 0.3253, 0.3242, 0.138], ["C", "2a", 0.3244, 0.5, 0.7419], ["C", "2a", 0.3322, 0.5401, 0.6198], ["H", "2a", 0.0447, 0.8593, 0.1991], ["H", "2a", 0.0637, 0.9785, 0.7112], ["H", "2a", 0.0789, 1.0499, 0.4966], ["H", "2a", 0.0817, 0.8127, -0.0072], ["H", "2a", 0.187, 0.2108, 0.3653], ["H", "2a", 0.2183, 0.6249, 0.867], ["H", "2a", 0.2521, 0.7678, 0.439], ["H", "2a", 0.2628, 0.1099, 0.954], ["H", "2a", 0.367, 0.5052, 0.3264], ["H", "2a", 0.4081, 0.4178, 0.5952], ["H", "2a", 0.4407, 0.4514, 0.0269], ["N", "2a", 0.4111, 0.3092, 0.8384], ["N", "2a", 0.426, 0.4857, 0.1122], ["N", "2a", 0.4949, 0.1697, 0.8016]], "relaxed_in": "r²SCAN+rVV10", "starting_structure": "a measured one from the Crystallography Open Database"}, "values": {"gap_slope_with_pressure_meV_per_GPa": null, "gap_slope_with_log_volume_eV": null, "least_direct_gap_slope_with_log_volume_eV": 1.72, "hydrostatic_bulk_modulus_GPa": 11.9}, "ground_state": {"method": "r²SCAN+rVV10", "program": "dft", "energy_above_hull_meV_per_atom": 244, "band_gap_eV": 2.51, "magnetic_order": "none"}, "notes_on_the_results": {"notes": ["With 2% less and more volume (steps of 0.02 in ln V), and the shape and atoms relaxed, the pressure changes by +0.26 and −0.22 GPa, which is a bulk modulus of 11.9 GPa. Each 1% of volume changes a by 0.79%, b by −0.26% and c by 0.25%, and the angles too.", "The r²SCAN+rVV10 gap changes by −25 meV when squeezed and by +6 meV when stretched. Those make no single slope, as the top of the valence bands moves to another k-point when squeezed. The squeezed side alone gives a dE/d ln V of 1.23 eV and the stretched side 0.29, and neither counts as a result.", "The least direct gap changes by −35 meV when squeezed and by +34 meV when stretched, so its dE/d ln V is 1.72 eV and its dE/dP is −144.7 meV per GPa.", "The remaining notes are on the crystal's structure and ground state.", "Its volume ends 7% smaller than in the measured structure from which it began. The calculation leaves out thermal and zero-point expansion."]}, "run_times": {"this_property": ["r²SCAN+rVV10 relaxation in a fixed cell, 9 runs (52 atoms, 96 k-points): from 19 s (1 step) to 1.9 min (10 steps) on 16 vCPUs, summing to 7.6 min.", "r²SCAN+rVV10 single point with band energies, 3 runs (52 atoms, 24 k-points, bands at 36 k-points): 12 to 22 s each on 16 vCPUs, summing to 50 s.", "Together these used 2.3 vCPU-hours."]}}